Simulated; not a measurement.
{"series": "exchange with a surface group, as the site's atoms change (reaction: Si₂H₆(g) + Cl* → SiH₃* + SiH₃Cl(g); crystal: Si; face: (001)-2×1; cover of the other sites: Cl)", "what_changes": "the site's atoms", "about": "These values are gathered from the members' own records, and the series may have further members that aren't given here. A pair of members is compared in the methods that have both. The methods disagree on it if two put it in opposite orders, each by more than any stated margin, and it's otherwise too close to tell if one is within that margin. Signs are counted likewise. A percentage is null where the mean size is within the margin. Agreement between methods doesn't show that they're right.", "quantities": [{"quantity": "the barrier from the lowest earlier minimum on the surface to the saddle, in eV", "methods_and_checks": [{"for": ["at a surface Ge atom next to Ge", "at a surface Ge atom next to Si"], "about": "Plane-wave PAW DFT on slabs in the DFT code, with no zero-point terms. A learned potential proposed the structures, r²SCAN+rVV10 converged them, and any other method is a single point on those. This sort of step hasn't been checked against measurements. Where 17 of our saddles' energies from the gas were set against experiments, mostly for small molecules on silicon and metals, r²SCAN+rVV10 was off by 0.38 eV on average (70% of their mean size), and too low in 16. On the same structures the error was 0.30 eV (55%) in rev-vdW-DF2, 0.28 eV (51%) in RPBE. RPBE has no dispersion term, so can put a state that dispersion binds, as it does a large adsorbed molecule, far too high. The methods' agreement is therefore also counted without it."}, {"for": ["at a surface Si atom"], "about": "Plane-wave PAW DFT on slabs in the DFT code, with no zero-point terms. A learned potential proposed the structures, r²SCAN+rVV10 converged them, and any other method is a single point on those. This sort of step hasn't been checked against measurements. Where 17 of our saddles' energies from the gas were set against experiments, mostly for small molecules on silicon and metals, r²SCAN+rVV10 was off by 0.38 eV on average (70% of their mean size), and too low in 16. On the same structures the error was 0.30 eV (55%) in rev-vdW-DF2, 0.28 eV (51%) in RPBE. RPBE has no dispersion term, so can put a state that dispersion binds, as it does a large adsorbed molecule, far too high. The methods' agreement is therefore also counted without it. A value “on a cluster” is a hybrid's on the slab, corrected to the named method on a cluster that is cut from it, and so isn't independent of that hybrid's."}], "members": [{"member": "at a surface Ge atom next to Ge", "note": "Its own record lists a doubt.", "r²SCAN+rVV10": 2.08, "HSE06-D3(BJ)": 2.08, "rev-vdW-DF2": 2.0, "RPBE": 2.9, "ωB97M-V": 2.13}, {"member": "at a surface Ge atom next to Si", "note": "Its own record lists a doubt.", "r²SCAN+rVV10": 2.12, "HSE06-D3(BJ)": 2.12, "rev-vdW-DF2": 2.02, "RPBE": 2.93, "ωB97M-V": 2.19}, {"member": "at a surface Si atom", "note": "Its own record lists a doubt.", "r²SCAN+rVV10": 2.37, "CCSD(T) on a cluster": 2.51, "HSE06-D3(BJ)": 2.33, "rev-vdW-DF2": 2.27, "RPBE": 3.18, "ωB97M-V": 2.37}], "agreement": {"margin": 0.03, "all methods but RPBE and CCSD(T) on a cluster": {"on_each_member's_sign": {"agree": 3, "disagree": 0}, "on_each_pair's_order": {"agree": 2, "disagree": 0, "too_close_to_tell": 1}}, "all methods": {"on_each_member's_sign": {"agree": 3, "disagree": 0}, "on_each_pair's_order": {"agree": 2, "disagree": 0, "too_close_to_tell": 1}}, "HSE06-D3(BJ) against r²SCAN+rVV10": {"on_each_member's_sign": {"agree": 3, "disagree": 0}, "on_each_pair's_order": {"agree": 3, "disagree": 0}, "mean_difference": -0.0133, "mean_absolute_difference_as_percent_of_the_mean_size": 0.6, "mean_absolute_difference_in_changes_between_members_as_percent_of_their_mean_size": 13.8}, "rev-vdW-DF2 against r²SCAN+rVV10": {"on_each_member's_sign": {"agree": 3, "disagree": 0}, "on_each_pair's_order": {"agree": 2, "disagree": 0, "too_close_to_tell": 1}, "mean_difference": -0.0933, "mean_absolute_difference_as_percent_of_the_mean_size": 4.3, "mean_absolute_difference_in_changes_between_members_as_percent_of_their_mean_size": 6.9}, "ωB97M-V against r²SCAN+rVV10": {"on_each_member's_sign": {"agree": 3, "disagree": 0}, "on_each_pair's_order": {"agree": 3, "disagree": 0}, "mean_difference": 0.04, "mean_absolute_difference_as_percent_of_the_mean_size": 1.8, "mean_absolute_difference_in_changes_between_members_as_percent_of_their_mean_size": 24.1}, "RPBE against r²SCAN+rVV10": {"on_each_member's_sign": {"agree": 3, "disagree": 0}, "on_each_pair's_order": {"agree": 2, "disagree": 0, "too_close_to_tell": 1}, "mean_difference": 0.813, "mean_absolute_difference_as_percent_of_the_mean_size": 37.1, "mean_absolute_difference_in_changes_between_members_as_percent_of_their_mean_size": 3.4}}}, {"quantity": "the largest rise on the whole way from the reactants to the products, any desorption included, in eV", "methods_and_checks": [{"for": ["at a surface Ge atom next to Ge", "at a surface Ge atom next to Si"], "about": "Plane-wave PAW DFT on slabs in the DFT code, with no zero-point terms. A learned potential proposed the structures, r²SCAN+rVV10 converged them, and any other method is a single point on those. This sort of step hasn't been checked against measurements. Where 17 of our saddles' energies from the gas were set against experiments, mostly for small molecules on silicon and metals, r²SCAN+rVV10 was off by 0.38 eV on average (70% of their mean size), and too low in 16. On the same structures the error was 0.30 eV (55%) in rev-vdW-DF2, 0.28 eV (51%) in RPBE. RPBE has no dispersion term, so can put a state that dispersion binds, as it does a large adsorbed molecule, far too high. The methods' agreement is therefore also counted without it."}, {"for": ["at a surface Si atom"], "about": "Plane-wave PAW DFT on slabs in the DFT code, with no zero-point terms. A learned potential proposed the structures, r²SCAN+rVV10 converged them, and any other method is a single point on those. This sort of step hasn't been checked against measurements. Where 17 of our saddles' energies from the gas were set against experiments, mostly for small molecules on silicon and metals, r²SCAN+rVV10 was off by 0.38 eV on average (70% of their mean size), and too low in 16. On the same structures the error was 0.30 eV (55%) in rev-vdW-DF2, 0.28 eV (51%) in RPBE. RPBE has no dispersion term, so can put a state that dispersion binds, as it does a large adsorbed molecule, far too high. The methods' agreement is therefore also counted without it. A value “on a cluster” is a hybrid's on the slab, corrected to the named method on a cluster that is cut from it, and so isn't independent of that hybrid's."}], "members": [{"member": "at a surface Ge atom next to Ge", "note": "Its own record lists a doubt.", "r²SCAN+rVV10": 2.08, "HSE06-D3(BJ)": 2.08, "rev-vdW-DF2": 2.0, "RPBE": 3.04, "ωB97M-V": 2.13}, {"member": "at a surface Ge atom next to Si", "note": "Its own record lists a doubt.", "r²SCAN+rVV10": 2.12, "HSE06-D3(BJ)": 2.12, "rev-vdW-DF2": 2.02, "RPBE": 3.09, "ωB97M-V": 2.19}, {"member": "at a surface Si atom", "note": "Its own record lists a doubt.", "r²SCAN+rVV10": 2.37, "CCSD(T) on a cluster": 2.51, "HSE06-D3(BJ)": 2.33, "rev-vdW-DF2": 2.27, "RPBE": 3.31, "ωB97M-V": 2.37}], "agreement": {"margin": 0.03, "all methods but RPBE and CCSD(T) on a cluster": {"on_each_member's_sign": {"agree": 3, "disagree": 0}, "on_each_pair's_order": {"agree": 2, "disagree": 0, "too_close_to_tell": 1}}, "all methods": {"on_each_member's_sign": {"agree": 3, "disagree": 0}, "on_each_pair's_order": {"agree": 2, "disagree": 0, "too_close_to_tell": 1}}, "HSE06-D3(BJ) against r²SCAN+rVV10": {"on_each_member's_sign": {"agree": 3, "disagree": 0}, "on_each_pair's_order": {"agree": 3, "disagree": 0}, "mean_difference": -0.0133, "mean_absolute_difference_as_percent_of_the_mean_size": 0.6, "mean_absolute_difference_in_changes_between_members_as_percent_of_their_mean_size": 13.8}, "rev-vdW-DF2 against r²SCAN+rVV10": {"on_each_member's_sign": {"agree": 3, "disagree": 0}, "on_each_pair's_order": {"agree": 2, "disagree": 0, "too_close_to_tell": 1}, "mean_difference": -0.0933, "mean_absolute_difference_as_percent_of_the_mean_size": 4.3, "mean_absolute_difference_in_changes_between_members_as_percent_of_their_mean_size": 6.9}, "ωB97M-V against r²SCAN+rVV10": {"on_each_member's_sign": {"agree": 3, "disagree": 0}, "on_each_pair's_order": {"agree": 3, "disagree": 0}, "mean_difference": 0.04, "mean_absolute_difference_as_percent_of_the_mean_size": 1.8, "mean_absolute_difference_in_changes_between_members_as_percent_of_their_mean_size": 24.1}, "RPBE against r²SCAN+rVV10": {"on_each_member's_sign": {"agree": 3, "disagree": 0}, "on_each_pair's_order": {"agree": 3, "disagree": 0}, "mean_difference": 0.957, "mean_absolute_difference_as_percent_of_the_mean_size": 43.7, "mean_absolute_difference_in_changes_between_members_as_percent_of_their_mean_size": 10.3}}}, {"quantity": "the saddle's energy from the gas, in eV", "methods_and_checks": [{"for": ["at a surface Ge atom next to Ge", "at a surface Ge atom next to Si"], "about": "Plane-wave PAW DFT on slabs in the DFT code, with no zero-point terms. A learned potential proposed the structures, r²SCAN+rVV10 converged them, and any other method is a single point on those. This sort of step hasn't been checked against measurements. Where 17 of our saddles' energies from the gas were set against experiments, mostly for small molecules on silicon and metals, r²SCAN+rVV10 was off by 0.38 eV on average (70% of their mean size), and too low in 16. On the same structures the error was 0.30 eV (55%) in rev-vdW-DF2, 0.28 eV (51%) in RPBE. RPBE has no dispersion term, so can put a state that dispersion binds, as it does a large adsorbed molecule, far too high. The methods' agreement is therefore also counted without it."}, {"for": ["at a surface Si atom"], "about": "Plane-wave PAW DFT on slabs in the DFT code, with no zero-point terms. A learned potential proposed the structures, r²SCAN+rVV10 converged them, and any other method is a single point on those. This sort of step hasn't been checked against measurements. Where 17 of our saddles' energies from the gas were set against experiments, mostly for small molecules on silicon and metals, r²SCAN+rVV10 was off by 0.38 eV on average (70% of their mean size), and too low in 16. On the same structures the error was 0.30 eV (55%) in rev-vdW-DF2, 0.28 eV (51%) in RPBE. RPBE has no dispersion term, so can put a state that dispersion binds, as it does a large adsorbed molecule, far too high. The methods' agreement is therefore also counted without it. A value “on a cluster” is a hybrid's on the slab, corrected to the named method on a cluster that is cut from it, and so isn't independent of that hybrid's."}], "members": [{"member": "at a surface Ge atom next to Ge", "note": "Its own record lists a doubt.", "r²SCAN+rVV10": 1.87, "HSE06-D3(BJ)": 1.79, "rev-vdW-DF2": 1.78, "RPBE": 3.04, "ωB97M-V": 1.87}, {"member": "at a surface Ge atom next to Si", "note": "Its own record lists a doubt.", "r²SCAN+rVV10": 1.89, "HSE06-D3(BJ)": 1.81, "rev-vdW-DF2": 1.8, "RPBE": 3.09, "ωB97M-V": 1.91}, {"member": "at a surface Si atom", "note": "Its own record lists a doubt.", "r²SCAN+rVV10": 2.16, "CCSD(T) on a cluster": 2.26, "HSE06-D3(BJ)": 2.05, "rev-vdW-DF2": 2.05, "RPBE": 3.31, "ωB97M-V": 2.12}], "agreement": {"margin": 0.03, "all methods but RPBE and CCSD(T) on a cluster": {"on_each_member's_sign": {"agree": 3, "disagree": 0}, "on_each_pair's_order": {"agree": 2, "disagree": 0, "too_close_to_tell": 1}}, "all methods": {"on_each_member's_sign": {"agree": 3, "disagree": 0}, "on_each_pair's_order": {"agree": 2, "disagree": 0, "too_close_to_tell": 1}}, "HSE06-D3(BJ) against r²SCAN+rVV10": {"on_each_member's_sign": {"agree": 3, "disagree": 0}, "on_each_pair's_order": {"agree": 2, "disagree": 0, "too_close_to_tell": 1}, "mean_difference": -0.09, "mean_absolute_difference_as_percent_of_the_mean_size": 4.6, "mean_absolute_difference_in_changes_between_members_as_percent_of_their_mean_size": 10.3}, "rev-vdW-DF2 against r²SCAN+rVV10": {"on_each_member's_sign": {"agree": 3, "disagree": 0}, "on_each_pair's_order": {"agree": 2, "disagree": 0, "too_close_to_tell": 1}, "mean_difference": -0.0967, "mean_absolute_difference_as_percent_of_the_mean_size": 4.9, "mean_absolute_difference_in_changes_between_members_as_percent_of_their_mean_size": 6.9}, "ωB97M-V against r²SCAN+rVV10": {"on_each_member's_sign": {"agree": 3, "disagree": 0}, "on_each_pair's_order": {"agree": 2, "disagree": 0, "too_close_to_tell": 1}, "mean_difference": -0.00667, "mean_absolute_difference_as_percent_of_the_mean_size": 1.0, "mean_absolute_difference_in_changes_between_members_as_percent_of_their_mean_size": 20.7}, "RPBE against r²SCAN+rVV10": {"on_each_member's_sign": {"agree": 3, "disagree": 0}, "on_each_pair's_order": {"agree": 2, "disagree": 0, "too_close_to_tell": 1}, "mean_difference": 1.17, "mean_absolute_difference_as_percent_of_the_mean_size": 59.5, "mean_absolute_difference_in_changes_between_members_as_percent_of_their_mean_size": 17.2}}}, {"quantity": "the adsorption energy, in eV", "methods_and_checks": [{"for": ["at a surface Ge atom next to Ge", "at a surface Ge atom next to Si"], "about": "Plane-wave PAW DFT on slabs in the DFT code, with no zero-point terms. A learned potential proposed the structures, r²SCAN+rVV10 converged them, and any other method is a single point on those. This sort of step hasn't been checked against measurements. Where 17 of our saddles' energies from the gas were set against experiments, mostly for small molecules on silicon and metals, r²SCAN+rVV10 was off by 0.38 eV on average (70% of their mean size), and too low in 16. On the same structures the error was 0.30 eV (55%) in rev-vdW-DF2, 0.28 eV (51%) in RPBE. RPBE has no dispersion term, so can put a state that dispersion binds, as it does a large adsorbed molecule, far too high. The methods' agreement is therefore also counted without it."}, {"for": ["at a surface Si atom"], "about": "Plane-wave PAW DFT on slabs in the DFT code, with no zero-point terms. A learned potential proposed the structures, r²SCAN+rVV10 converged them, and any other method is a single point on those. This sort of step hasn't been checked against measurements. Where 17 of our saddles' energies from the gas were set against experiments, mostly for small molecules on silicon and metals, r²SCAN+rVV10 was off by 0.38 eV on average (70% of their mean size), and too low in 16. On the same structures the error was 0.30 eV (55%) in rev-vdW-DF2, 0.28 eV (51%) in RPBE. RPBE has no dispersion term, so can put a state that dispersion binds, as it does a large adsorbed molecule, far too high. The methods' agreement is therefore also counted without it. A value “on a cluster” is a hybrid's on the slab, corrected to the named method on a cluster that is cut from it, and so isn't independent of that hybrid's."}], "members": [{"member": "at a surface Ge atom next to Ge", "note": "Its own record lists a doubt.", "r²SCAN+rVV10": -0.21, "HSE06-D3(BJ)": -0.29, "rev-vdW-DF2": -0.21, "RPBE": 0.14, "ωB97M-V": -0.26}, {"member": "at a surface Ge atom next to Si", "note": "Its own record lists a doubt.", "r²SCAN+rVV10": -0.23, "HSE06-D3(BJ)": -0.31, "rev-vdW-DF2": -0.23, "RPBE": 0.16, "ωB97M-V": -0.28}, {"member": "at a surface Si atom", "note": "Its own record lists a doubt.", "r²SCAN+rVV10": -0.21, "CCSD(T) on a cluster": -0.25, "HSE06-D3(BJ)": -0.29, "rev-vdW-DF2": -0.21, "RPBE": 0.13, "ωB97M-V": -0.25}], "agreement": {"margin": 0.03, "all methods but RPBE and CCSD(T) on a cluster": {"on_each_member's_sign": {"agree": 3, "disagree": 0}, "on_each_pair's_order": {"agree": 0, "disagree": 0, "too_close_to_tell": 3}}, "all methods": {"on_each_member's_sign": {"agree": 0, "disagree": 3}, "on_each_pair's_order": {"agree": 0, "disagree": 0, "too_close_to_tell": 3}}, "HSE06-D3(BJ) against r²SCAN+rVV10": {"on_each_member's_sign": {"agree": 3, "disagree": 0}, "on_each_pair's_order": {"agree": 0, "disagree": 0, "too_close_to_tell": 3}, "mean_difference": -0.08, "mean_absolute_difference_as_percent_of_the_mean_size": 36.9, "mean_absolute_difference_in_changes_between_members_as_percent_of_their_mean_size": null}, "rev-vdW-DF2 against r²SCAN+rVV10": {"on_each_member's_sign": {"agree": 3, "disagree": 0}, "on_each_pair's_order": {"agree": 0, "disagree": 0, "too_close_to_tell": 3}, "mean_difference": 0.0, "mean_absolute_difference_as_percent_of_the_mean_size": 0.0, "mean_absolute_difference_in_changes_between_members_as_percent_of_their_mean_size": null}, "ωB97M-V against r²SCAN+rVV10": {"on_each_member's_sign": {"agree": 3, "disagree": 0}, "on_each_pair's_order": {"agree": 0, "disagree": 0, "too_close_to_tell": 3}, "mean_difference": -0.0467, "mean_absolute_difference_as_percent_of_the_mean_size": 21.5, "mean_absolute_difference_in_changes_between_members_as_percent_of_their_mean_size": null}, "RPBE against r²SCAN+rVV10": {"on_each_member's_sign": {"agree": 0, "disagree": 3}, "on_each_pair's_order": {"agree": 0, "disagree": 0, "too_close_to_tell": 3}, "mean_difference": 0.36, "mean_absolute_difference_as_percent_of_the_mean_size": 166.2, "mean_absolute_difference_in_changes_between_members_as_percent_of_their_mean_size": null}}}, {"quantity": "the reaction energy, in eV", "methods_and_checks": [{"for": ["at a surface Ge atom next to Ge", "at a surface Ge atom next to Si"], "about": "Plane-wave PAW DFT on slabs in the DFT code, with no zero-point terms. A learned potential proposed the structures, r²SCAN+rVV10 converged them, and any other method is a single point on those. This sort of step hasn't been checked against measurements. Where 17 of our saddles' energies from the gas were set against experiments, mostly for small molecules on silicon and metals, r²SCAN+rVV10 was off by 0.38 eV on average (70% of their mean size), and too low in 16. On the same structures the error was 0.30 eV (55%) in rev-vdW-DF2, 0.28 eV (51%) in RPBE. RPBE has no dispersion term, so can put a state that dispersion binds, as it does a large adsorbed molecule, far too high. The methods' agreement is therefore also counted without it."}, {"for": ["at a surface Si atom"], "about": "Plane-wave PAW DFT on slabs in the DFT code, with no zero-point terms. A learned potential proposed the structures, r²SCAN+rVV10 converged them, and any other method is a single point on those. This sort of step hasn't been checked against measurements. Where 17 of our saddles' energies from the gas were set against experiments, mostly for small molecules on silicon and metals, r²SCAN+rVV10 was off by 0.38 eV on average (70% of their mean size), and too low in 16. On the same structures the error was 0.30 eV (55%) in rev-vdW-DF2, 0.28 eV (51%) in RPBE. RPBE has no dispersion term, so can put a state that dispersion binds, as it does a large adsorbed molecule, far too high. The methods' agreement is therefore also counted without it. A value “on a cluster” is a hybrid's on the slab, corrected to the named method on a cluster that is cut from it, and so isn't independent of that hybrid's."}], "members": [{"member": "at a surface Ge atom next to Ge", "note": "Its own record lists a doubt.", "r²SCAN+rVV10": -0.71, "HSE06-D3(BJ)": -0.75, "rev-vdW-DF2": -0.68, "RPBE": -0.48, "ωB97M-V": -0.83}, {"member": "at a surface Ge atom next to Si", "note": "Its own record lists a doubt.", "r²SCAN+rVV10": -0.68, "HSE06-D3(BJ)": -0.73, "rev-vdW-DF2": -0.66, "RPBE": -0.46, "ωB97M-V": -0.8}, {"member": "at a surface Si atom", "note": "Its own record lists a doubt.", "r²SCAN+rVV10": -0.3, "CCSD(T) on a cluster": -0.41, "HSE06-D3(BJ)": -0.37, "rev-vdW-DF2": -0.3, "RPBE": -0.12, "ωB97M-V": -0.37}], "agreement": {"margin": 0.03, "all methods but RPBE and CCSD(T) on a cluster": {"on_each_member's_sign": {"agree": 3, "disagree": 0}, "on_each_pair's_order": {"agree": 2, "disagree": 0, "too_close_to_tell": 1}}, "all methods": {"on_each_member's_sign": {"agree": 3, "disagree": 0}, "on_each_pair's_order": {"agree": 2, "disagree": 0, "too_close_to_tell": 1}}, "HSE06-D3(BJ) against r²SCAN+rVV10": {"on_each_member's_sign": {"agree": 3, "disagree": 0}, "on_each_pair's_order": {"agree": 2, "disagree": 0, "too_close_to_tell": 1}, "mean_difference": -0.0533, "mean_absolute_difference_as_percent_of_the_mean_size": 9.5, "mean_absolute_difference_in_changes_between_members_as_percent_of_their_mean_size": 7.3}, "rev-vdW-DF2 against r²SCAN+rVV10": {"on_each_member's_sign": {"agree": 3, "disagree": 0}, "on_each_pair's_order": {"agree": 2, "disagree": 0, "too_close_to_tell": 1}, "mean_difference": 0.0167, "mean_absolute_difference_as_percent_of_the_mean_size": 3.0, "mean_absolute_difference_in_changes_between_members_as_percent_of_their_mean_size": 7.3}, "ωB97M-V against r²SCAN+rVV10": {"on_each_member's_sign": {"agree": 3, "disagree": 0}, "on_each_pair's_order": {"agree": 2, "disagree": 0, "too_close_to_tell": 1}, "mean_difference": -0.103, "mean_absolute_difference_as_percent_of_the_mean_size": 18.3, "mean_absolute_difference_in_changes_between_members_as_percent_of_their_mean_size": 12.2}, "RPBE against r²SCAN+rVV10": {"on_each_member's_sign": {"agree": 3, "disagree": 0}, "on_each_pair's_order": {"agree": 2, "disagree": 0, "too_close_to_tell": 1}, "mean_difference": 0.21, "mean_absolute_difference_as_percent_of_the_mean_size": 37.3, "mean_absolute_difference_in_changes_between_members_as_percent_of_their_mean_size": 12.2}}}]}